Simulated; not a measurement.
{"formula": "ScPuI4", "space_group": "P2/m", "property": "magnetic ground state among collinear orders", "method": {"name": "r²SCAN+rVV10", "program": "dft", "known_error": "On compounds of Ce, Yb and the actinides in our tests, it told rightly whether a magnet has a net moment or is an antiferromagnet in 29 of 41, and gave moments to 30 of 43 that have no magnetic order."}, "notes": ["The moments are spins alone, and a site's is that within a sphere whose radius is about 0.4 of its atom's shortest bond.", "The values with spin–orbit coupling rest on a further run, with no atom moved and the spins started along c. All the others leave it out. A small change in an actinide's spin doesn't show that the coupling matters little.", "A partly filled 5f shell has several states in r²SCAN, and a calculation can end in one that is up to 0.1 eV per atom above the lowest, with another gap and another ranking of the magnetic orders. In our tests, r²SCAN's volumes for metals with moments on plutonium ran from 6% too small to 10% too large.", "The moments on plutonium are the spins alone, without the orbital moment, which opposes the spin and is usually as large or larger. The real moments on plutonium, and their order, may be quite different, and in many such metals they vanish. With five 5f electrons plutonium's real moment is about 1 μB at most, and with six it is zero, so a larger spin here doesn't mean a larger real moment.", "DFT can miss strong correlation in the 5f bands of plutonium, so the real states at the Fermi level may be quite different.", "Without a U, r²SCAN+rVV10 can turn an insulating oxide or halide with moments into a metal.", "r²SCAN+rVV10 can give a metal moments that are too large, or that the real one lacks, and can choose the wrong order."], "caution": "Some of these results are doubtful; see the notes after them.", "structure": {"cell": {"a": 7.263, "b": 4.195, "c": 7.592, "beta": 107.51}, "sites": [["Sc", "1a", 0, 0, 0], ["Pu", "1e", 0.5, 0.5, 0], ["I", "2m", 0.2326, 0, 0.7338], ["I", "2n", 0.2301, 0.5, 0.2524]], "relaxed_in": "r²SCAN+rVV10", "starting_structure": "a calculated one from the Alexandria database"}, "values": {"magnetic_order": "antiferromagnetic", "kind_of_order_is_decided_in_this_method": false, "net_moment_μB_per_formula_unit": 0.0, "site_moments_μB": {"Sc": [0.68, -0.68], "Pu": [5.43, -5.43]}, "with_spin_orbit": {"sizes_of_spin_moments_μB": {"Sc": 0.69, "Pu": 5.25}}, "without_it_on_the_same_k_points": {"sizes_of_spin_moments_μB": {"Sc": 0.68, "Pu": 5.43}}, "list_of_orders": [{"order": "the ground state's order (spins opposed in none of the Pu–Sc pairs at 4.19 Å, none of the Sc–Sc pairs at 4.20 Å and all at 7.61 Å)", "energy_meV_per_magnetic_atom": -1.1}, {"order": "spins opposed in none of the Pu–Sc pairs at 4.19 Å, none of the Sc–Sc pairs at 4.20 Å and half at 7.61 Å", "energy_meV_per_magnetic_atom": -0.8}, {"order": "parallel spins", "energy_meV_per_magnetic_atom": 0}]}, "ground_state": {"method": "r²SCAN+rVV10", "program": "dft", "energy_above_hull_meV_per_atom": 32}, "notes_on_the_results": {"notes": ["By their coarse meshes of k-points, the list's energies can be several meV off.", "The magnetic order is undecided, since the lowest states are too close to rank with confidence. One of them has a net moment of 7.0 μB per formula unit, and the values are for another. Spins are parallel out to 7.27 Å, and opposed in all of the Pu–Pu pairs at 7.59 Å and in all of the Sc–Sc pairs at 7.59 Å. The spins form alternating (001) layers, 7.2 Å apart.", "This is the lowest state found from 13 collinear starts. The list's distances and energies, per Sc or Pu atom, are from rougher runs with fewer k-points, on the structure relaxed from parallel spins. With the two compared states relaxed and with the full k-points, this state lies 1.5 meV per Sc or Pu atom below parallel spins. The list leaves out further states, from +15.5 up.", "Spin–orbit coupling takes the ground state's density of states at the Fermi level from 0.36 to 0.52 per eV per atom. So large a change may come from a sharp peak, and is then unreliable."]}}